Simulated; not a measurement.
{"formula": "C2H4CuN8O2", "space_group": "P-1", "property": "infrared spectrum", "method": {"name": "r²SCAN+rVV10, from the harmonic vibrations at Γ and the Born charges, with those charges from Berry phases, and with the electronic permittivity in HSE06", "program": "dft", "known_error": "In our tests of r²SCAN on 200 measured infrared and Raman lines of 41 crystals, half of the frequencies were within 1.6% and nine in ten within 7%, soft ones worst, but no intensity was compared with a measurement; none of those tests was on a magnet."}, "notes": ["In our tests HSE06's electronic permittivity was 5% below the measured one in MnO, and 7 to 25% below PBEsol+U's in four oxides.", "By symmetry, the optical modes are 51Ag, seen in Raman spectra alone; and 48Au, seen in infrared spectra alone.", "Only a few kinds of bond are examined in naming a mode's motion, so it may also stretch others.", "The lines are at their harmonic, transverse frequencies. Stability away from Γ wasn't calculated. Intensities are areas, averaged over directions and for a mole of the formula as it's written. A relative one has the largest as 100, and is null where symmetry forbids the line. Only the main shares of the kinetic energy are given.", "Harmonic stretches of bonds to H lie several per cent above the real ones.", "The remaining notes are on the crystal's structure and ground state.", "r²SCAN binds monovalent Cu in oxides too weakly against divalent Cu and the metal, by about 0.1 eV for each Cu atom in our test against measurement. So it makes Cu₂O unstable against CuO and Cu, though the real one is stable.", "Without a U, the gap in r²SCAN+rVV10 of a compound with moments on an open d shell can be several times too narrow.", "r²SCAN+rVV10 can choose the wrong magnetic order, or give one to a crystal that really has none."], "caution": "Some of these results are doubtful; see the notes after them.", "values": {"infrared_active_lines": 48, "strongest_line_cm-1": 3323, "its_intensity_km_per_mol": 3055, "total_intensity_km_per_mol": 13057, "highest_polar_longitudinal_frequency_cm-1": 3378, "lines": [{"frequency_cm-1": 83, "symmetry": "Ag", "relative_intensity": null, "raman_active": true, "kinetic_energy": "Cu 41%, N 33%, O 20%"}, {"frequency_cm-1": 99, "symmetry": "Ag", "relative_intensity": null, "raman_active": true, "kinetic_energy": "N 52%, Cu 22%, O 20%"}, {"frequency_cm-1": 103, "symmetry": "Ag", "relative_intensity": null, "raman_active": true, "kinetic_energy": "N 52%, O 23%"}, {"frequency_cm-1": 111, "symmetry": "Ag", "relative_intensity": null, "raman_active": true, "kinetic_energy": "N 47%, Cu 36%"}, {"frequency_cm-1": 111, "symmetry": "Au", "relative_intensity": 0, "raman_active": false, "kinetic_energy": "N 48%, O 43%"}, {"frequency_cm-1": 122, "symmetry": "Ag", "relative_intensity": null, "raman_active": true, "kinetic_energy": "N 50%, Cu 24%, O 18%"}, {"frequency_cm-1": 130, "symmetry": "Au", "relative_intensity": 0, "raman_active": false, "kinetic_energy": "N 49%, Cu 24%"}, {"frequency_cm-1": 131, "symmetry": "Ag", "relative_intensity": null, "raman_active": true, "kinetic_energy": "N 59%, O 22%"}, {"frequency_cm-1": 146, "symmetry": "Ag", "relative_intensity": null, "raman_active": true, "kinetic_energy": "N 47%, O 32%"}, {"frequency_cm-1": 148, "symmetry": "Au", "relative_intensity": 0, "raman_active": false, "kinetic_energy": "N 47%, Cu 31%, O 17%"}, {"frequency_cm-1": 152, "symmetry": "Au", "relative_intensity": 1, "raman_active": false, "kinetic_energy": "N 82%"}, {"frequency_cm-1": 154, "symmetry": "Ag", "relative_intensity": null, "raman_active": true, "kinetic_energy": "N 60%, Cu 16%"}, {"frequency_cm-1": 163, "symmetry": "Au", "relative_intensity": 1, "raman_active": false, "kinetic_energy": "O 50%, N 23%, Cu 22%"}, {"frequency_cm-1": 180, "symmetry": "Ag", "relative_intensity": null, "raman_active": true, "kinetic_energy": "N 53%, O 31%"}, {"frequency_cm-1": 182, "symmetry": "Ag", "relative_intensity": null, "raman_active": true, "kinetic_energy": "N 68%, C 15%", "motion": "shifts C₂N₈ groups"}, {"frequency_cm-1": 187, "symmetry": "Au", "relative_intensity": 0, "raman_active": false, "kinetic_energy": "N 72%, C 19%"}, {"frequency_cm-1": 190, "symmetry": "Au", "relative_intensity": 1, "raman_active": false, "kinetic_energy": "N 60%, O 27%"}, {"frequency_cm-1": 217, "symmetry": "Au", "relative_intensity": 0, "raman_active": false, "kinetic_energy": "N 64%, O 22%", "motion": "bends C₂N₈ groups"}, {"frequency_cm-1": 220, "symmetry": "Ag", "relative_intensity": null, "raman_active": true, "kinetic_energy": "O 46%, N 27%, Cu 16%"}, {"frequency_cm-1": 234, "symmetry": "Ag", "relative_intensity": null, "raman_active": true, "kinetic_energy": "N 56%, O 36%"}, {"frequency_cm-1": 236, "symmetry": "Au", "relative_intensity": 0, "raman_active": false, "kinetic_energy": "N 46%, O 34%"}, {"frequency_cm-1": 242, "symmetry": "Ag", "relative_intensity": null, "raman_active": true, "kinetic_energy": "N 56%, Cu 23%", "motion": "bends C₂N₈ groups"}, {"frequency_cm-1": 249, "symmetry": "Au", "relative_intensity": 0, "raman_active": false, "kinetic_energy": "N 62%, Cu 17%, O 16%"}, {"frequency_cm-1": 263, "symmetry": "Au", "relative_intensity": 1, "raman_active": false, "kinetic_energy": "O 47%, N 37%"}, {"frequency_cm-1": 272, "symmetry": "Ag", "relative_intensity": null, "raman_active": true, "kinetic_energy": "N 40%, O 30%, Cu 17%"}, {"frequency_cm-1": 276, "symmetry": "Ag", "relative_intensity": null, "raman_active": true, "kinetic_energy": "N 44%, Cu 29%, O 16%"}, {"frequency_cm-1": 277, "symmetry": "Au", "relative_intensity": 3, "raman_active": false, "kinetic_energy": "Cu 65%, N 25%"}, {"frequency_cm-1": 286, "symmetry": "Au", "relative_intensity": 3, "raman_active": false, "kinetic_energy": "O 64%, N 21%", "motion": "shifts H₂O groups"}, {"frequency_cm-1": 287, "symmetry": "Ag", "relative_intensity": null, "raman_active": true, "kinetic_energy": "O 52%, N 35%", "motion": "shifts H₂O groups"}, {"frequency_cm-1": 380, "symmetry": "Au", "relative_intensity": 0, "raman_active": false, "kinetic_energy": "O 75%, N 15%", "motion": "shifts H₂O groups"}, {"frequency_cm-1": 409, "symmetry": "Ag", "relative_intensity": null, "raman_active": true, "kinetic_energy": "O 82%", "motion": "shifts H₂O groups"}, {"frequency_cm-1": 419, "symmetry": "Ag", "relative_intensity": null, "raman_active": true, "kinetic_energy": "N 69%, C 28%", "motion": "bends C₂N₈ groups"}, {"frequency_cm-1": 424, "symmetry": "Au", "relative_intensity": 0, "raman_active": false, "kinetic_energy": "N 70%, C 27%", "motion": "bends C₂N₈ groups"}, {"frequency_cm-1": 463, "symmetry": "Ag", "relative_intensity": null, "raman_active": true, "kinetic_energy": "N 87%", "motion": "bends C₂N₈ groups"}, {"frequency_cm-1": 468, "symmetry": "Au", "relative_intensity": 0, "raman_active": false, "kinetic_energy": "N 75%, O 15%", "motion": "bends C₂N₈ groups"}, {"frequency_cm-1": 469, "symmetry": "Ag", "relative_intensity": null, "raman_active": true, "kinetic_energy": "O 65%, Cu 25%", "motion": "shifts H₂O groups"}, {"frequency_cm-1": 472, "symmetry": "Au", "relative_intensity": 2, "raman_active": false, "kinetic_energy": "O 61%, Cu 21%", "motion": "shifts H₂O groups"}, {"frequency_cm-1": 509, "symmetry": "Au", "relative_intensity": 0, "raman_active": false, "kinetic_energy": "N 70%, C 20%", "motion": "bends C₂N₈ groups"}, {"frequency_cm-1": 510, "symmetry": "Ag", "relative_intensity": null, "raman_active": true, "kinetic_energy": "N 72%, C 22%", "motion": "bends C₂N₈ groups"}, {"frequency_cm-1": 668, "symmetry": "Ag", "relative_intensity": null, "raman_active": true, "kinetic_energy": "H 89%", "motion": "turns H₂O groups"}, {"frequency_cm-1": 671, "symmetry": "Au", "relative_intensity": 15, "raman_active": false, "kinetic_energy": "H 92%", "motion": "turns H₂O groups"}, {"frequency_cm-1": 677, "symmetry": "Au", "relative_intensity": 9, "raman_active": false, "kinetic_energy": "H 95%", "motion": "turns H₂O groups"}, {"frequency_cm-1": 683, "symmetry": "Ag", "relative_intensity": null, "raman_active": true, "kinetic_energy": "H 92%", "motion": "turns H₂O groups"}, {"frequency_cm-1": 732, "symmetry": "Au", "relative_intensity": 2, "raman_active": false, "kinetic_energy": "N 86%", "motion": "bends C₂N₈ groups"}, {"frequency_cm-1": 735, "symmetry": "Ag", "relative_intensity": null, "raman_active": true, "kinetic_energy": "N 97%", "motion": "bends C₂N₈ groups"}, {"frequency_cm-1": 742, "symmetry": "Ag", "relative_intensity": null, "raman_active": true, "kinetic_energy": "N 94%", "motion": "bends C₂N₈ groups"}, {"frequency_cm-1": 742, "symmetry": "Au", "relative_intensity": 0, "raman_active": false, "kinetic_energy": "N 95%", "motion": "bends C₂N₈ groups"}, {"frequency_cm-1": 748, "symmetry": "Au", "relative_intensity": 0, "raman_active": false, "kinetic_energy": "N 61%, C 37%", "motion": "bends C₂N₈ groups"}, {"frequency_cm-1": 751, "symmetry": "Ag", "relative_intensity": null, "raman_active": true, "kinetic_energy": "N 52%, C 42%", "motion": "bends C₂N₈ groups"}, {"frequency_cm-1": 757, "symmetry": "Au", "relative_intensity": 12, "raman_active": false, "kinetic_energy": "H 84%", "motion": "turns H₂O groups"}, {"frequency_cm-1": 774, "symmetry": "Ag", "relative_intensity": null, "raman_active": true, "kinetic_energy": "H 83%", "motion": "turns H₂O groups"}, {"frequency_cm-1": 783, "symmetry": "Au", "relative_intensity": 3, "raman_active": false, "kinetic_energy": "H 59%, C 25%", "motion": "turns H₂O groups"}, {"frequency_cm-1": 788, "symmetry": "Ag", "relative_intensity": null, "raman_active": true, "kinetic_energy": "C 57%, N 28%", "motion": "bends C₂N₈ groups"}, {"frequency_cm-1": 793, "symmetry": "Au", "relative_intensity": 2, "raman_active": false, "kinetic_energy": "C 41%, H 35%, N 23%", "motion": "bends C₂N₈ groups"}, {"frequency_cm-1": 805, "symmetry": "Ag", "relative_intensity": null, "raman_active": true, "kinetic_energy": "H 86%", "motion": "turns H₂O groups"}, {"frequency_cm-1": 912, "symmetry": "Au", "relative_intensity": 0, "raman_active": false, "kinetic_energy": "H 96%", "motion": "turns H₂O groups"}, {"frequency_cm-1": 915, "symmetry": "Ag", "relative_intensity": null, "raman_active": true, "kinetic_energy": "H 96%", "motion": "turns H₂O groups"}, {"frequency_cm-1": 924, "symmetry": "Au", "relative_intensity": 2, "raman_active": false, "kinetic_energy": "H 96%", "motion": "turns H₂O groups"}, {"frequency_cm-1": 929, "symmetry": "Ag", "relative_intensity": null, "raman_active": true, "kinetic_energy": "H 95%", "motion": "turns H₂O groups"}, {"frequency_cm-1": 1043, "symmetry": "Au", "relative_intensity": 1, "raman_active": false, "kinetic_energy": "N 76%, C 23%", "motion": "bends C₂N₈ groups"}, {"frequency_cm-1": 1044, "symmetry": "Ag", "relative_intensity": null, "raman_active": true, "kinetic_energy": "N 75%, C 24%", "motion": "bends C₂N₈ groups"}, {"frequency_cm-1": 1069, "symmetry": "Ag", "relative_intensity": null, "raman_active": true, "kinetic_energy": "N 92%", "motion": "bends C₂N₈ groups"}, {"frequency_cm-1": 1070, "symmetry": "Au", "relative_intensity": 0, "raman_active": false, "kinetic_energy": "N 92%", "motion": "bends C₂N₈ groups"}, {"frequency_cm-1": 1093, "symmetry": "Ag", "relative_intensity": null, "raman_active": true, "kinetic_energy": "N 91%", "motion": "bends C₂N₈ groups"}, {"frequency_cm-1": 1097, "symmetry": "Au", "relative_intensity": 0, "raman_active": false, "kinetic_energy": "N 91%", "motion": "bends C₂N₈ groups"}, {"frequency_cm-1": 1126, "symmetry": "Au", "relative_intensity": 0, "raman_active": false, "kinetic_energy": "N 97%"}, {"frequency_cm-1": 1128, "symmetry": "Ag", "relative_intensity": null, "raman_active": true, "kinetic_energy": "N 96%"}, {"frequency_cm-1": 1129, "symmetry": "Au", "relative_intensity": 0, "raman_active": false, "kinetic_energy": "N 97%", "motion": "stretches N–N antisymmetrically"}, {"frequency_cm-1": 1130, "symmetry": "Ag", "relative_intensity": null, "raman_active": true, "kinetic_energy": "N 98%", "motion": "stretches N–N antisymmetrically"}, {"frequency_cm-1": 1143, "symmetry": "Ag", "relative_intensity": null, "raman_active": true, "kinetic_energy": "N 100%", "motion": "stretches N–N antisymmetrically"}, {"frequency_cm-1": 1146, "symmetry": "Au", "relative_intensity": 0, "raman_active": false, "kinetic_energy": "N 99%", "motion": "stretches N–N antisymmetrically"}, {"frequency_cm-1": 1182, "symmetry": "Ag", "relative_intensity": null, "raman_active": true, "kinetic_energy": "N 99%", "motion": "stretches N–N"}, {"frequency_cm-1": 1184, "symmetry": "Au", "relative_intensity": 0, "raman_active": false, "kinetic_energy": "N 99%", "motion": "stretches N–N"}, {"frequency_cm-1": 1216, "symmetry": "Ag", "relative_intensity": null, "raman_active": true, "kinetic_energy": "N 98%", "motion": "stretches N–N"}, {"frequency_cm-1": 1218, "symmetry": "Au", "relative_intensity": 2, "raman_active": false, "kinetic_energy": "N 98%", "motion": "stretches N–N"}, {"frequency_cm-1": 1239, "symmetry": "Ag", "relative_intensity": null, "raman_active": true, "kinetic_energy": "N 92%", "motion": "stretches N–N"}, {"frequency_cm-1": 1240, "symmetry": "Au", "relative_intensity": 2, "raman_active": false, "kinetic_energy": "N 91%", "motion": "stretches N–N"}, {"frequency_cm-1": 1264, "symmetry": "Au", "relative_intensity": 0, "raman_active": false, "kinetic_energy": "N 99%", "motion": "stretches N–N symmetrically"}, {"frequency_cm-1": 1265, "symmetry": "Ag", "relative_intensity": null, "raman_active": true, "kinetic_energy": "N 99%", "motion": "stretches N–N symmetrically"}, {"frequency_cm-1": 1346, "symmetry": "Ag", "relative_intensity": null, "raman_active": true, "kinetic_energy": "N 52%, C 48%", "motion": "stretches C–N"}, {"frequency_cm-1": 1349, "symmetry": "Au", "relative_intensity": 3, "raman_active": false, "kinetic_energy": "N 53%, C 47%", "motion": "stretches C–N"}, {"frequency_cm-1": 1377, "symmetry": "Au", "relative_intensity": 3, "raman_active": false, "kinetic_energy": "C 55%, N 45%", "motion": "stretches C–N"}, {"frequency_cm-1": 1378, "symmetry": "Ag", "relative_intensity": null, "raman_active": true, "kinetic_energy": "C 54%, N 46%", "motion": "stretches C–N"}, {"frequency_cm-1": 1459, "symmetry": "Au", "relative_intensity": 0, "raman_active": false, "kinetic_energy": "C 65%, N 35%", "motion": "stretches C–N antisymmetrically"}, {"frequency_cm-1": 1461, "symmetry": "Ag", "relative_intensity": null, "raman_active": true, "kinetic_energy": "C 65%, N 35%", "motion": "stretches C–N antisymmetrically"}, {"frequency_cm-1": 1596, "symmetry": "Ag", "relative_intensity": null, "raman_active": true, "kinetic_energy": "H 93%", "motion": "bends H₂O groups"}, {"frequency_cm-1": 1609, "symmetry": "Au", "relative_intensity": 5, "raman_active": false, "kinetic_energy": "H 93%", "motion": "bends H₂O groups"}, {"frequency_cm-1": 1623, "symmetry": "Au", "relative_intensity": 0, "raman_active": false, "kinetic_energy": "C 88%", "motion": "stretches C–N symmetrically"}, {"frequency_cm-1": 1624, "symmetry": "Ag", "relative_intensity": null, "raman_active": true, "kinetic_energy": "C 90%", "motion": "stretches C–N symmetrically"}, {"frequency_cm-1": 1661, "symmetry": "Au", "relative_intensity": 0, "raman_active": false, "kinetic_energy": "H 90%", "motion": "bends H₂O groups"}, {"frequency_cm-1": 1661, "symmetry": "Ag", "relative_intensity": null, "raman_active": true, "kinetic_energy": "H 91%", "motion": "bends H₂O groups"}, {"frequency_cm-1": 3098, "symmetry": "Ag", "relative_intensity": null, "raman_active": true, "kinetic_energy": "H 94%", "motion": "stretches O–H"}, {"frequency_cm-1": 3104, "symmetry": "Au", "relative_intensity": 91, "raman_active": false, "kinetic_energy": "H 94%", "motion": "stretches O–H"}, {"frequency_cm-1": 3231, "symmetry": "Ag", "relative_intensity": null, "raman_active": true, "kinetic_energy": "H 95%", "motion": "stretches O–H"}, {"frequency_cm-1": 3246, "symmetry": "Au", "relative_intensity": 96, "raman_active": false, "kinetic_energy": "H 95%", "motion": "stretches O–H"}, {"frequency_cm-1": 3305, "symmetry": "Ag", "relative_intensity": null, "raman_active": true, "kinetic_energy": "H 93%", "motion": "stretches O–H"}, {"frequency_cm-1": 3306, "symmetry": "Au", "relative_intensity": 58, "raman_active": false, "kinetic_energy": "H 93%", "motion": "stretches O–H"}, {"frequency_cm-1": 3323, "symmetry": "Au", "relative_intensity": 100, "raman_active": false, "kinetic_energy": "H 93%", "motion": "stretches O–H"}, {"frequency_cm-1": 3326, "symmetry": "Ag", "relative_intensity": null, "raman_active": true, "kinetic_energy": "H 93%", "motion": "stretches O–H"}]}, "structure": {"cell": {"a": 7.23, "b": 7.407, "c": 7.354, "alpha": 119.35, "beta": 107.62, "gamma": 91.53}, "sites": [["Cu", "2i", 0.1827, 0.4511, 0.2217], ["C", "2i", 0.4014, 0.2424, 0.6339], ["C", "2i", 0.439, 0.7373, 0.1786], ["O", "2i", 0.1816, 0.1956, 0.9477], ["O", "2i", 0.1733, 0.7096, 0.4812], ["N", "2i", 0.1511, 0.1209, 0.3361], ["N", "2i", 0.1504, 0.6421, 0.9325], ["N", "2i", 0.2411, 0.3075, 0.3925], ["N", "2i", 0.2494, 0.0762, 0.4875], ["N", "2i", 0.2567, 0.6238, 0.103], ["N", "2i", 0.2634, 0.7617, 0.9069], ["N", "2i", 0.3992, 0.3888, 0.5786], ["N", "2i", 0.4462, 0.8246, 0.0595], ["H", "2i", 0.0731, 0.0694, 0.8686], ["H", "2i", 0.1992, 0.8462, 0.4889], ["H", "2i", 0.2164, 0.7324, 0.6328], ["H", "2i", 0.3101, 0.1523, -0.0441]], "relaxed_in": "r²SCAN+rVV10", "starting_structure": "a measured one from the Crystallography Open Database"}, "ground_state": {"method": "r²SCAN+rVV10", "program": "dft", "energy_above_hull_meV_per_atom": 280, "magnetic_order": "ferromagnetic", "kind_of_order_is_decided_in_this_method": false}, "notes_on_the_results": {"notes": ["The second strongest line, at 3246 cm⁻¹, is 96% as strong as the strongest, so a small error could make them change places.", "The Born charges, as means over directions and each element's atoms, are 1.94 for Cu, 0.36 for C, −1.26 for O, −0.40 for N and 0.76 for H. A line's dipole needn't follow from the mean Born charges, since their principal values run from 0.07 to 0.72 for C, from −1.80 to −0.71 for O, from −1.23 to 0.16 for N and from 0.20 to 1.80 for H.", "The remaining notes are on the crystal's structure and ground state.", "The magnetic order is undecided, since the lowest states are too close to rank with confidence.", "The gap depends on the order: in r²SCAN+rVV10 and on the same k-points, another state, with opposed spins and no net moment, has a gap that is 0.09 eV wider."]}, "run_times": {"this_property": ["r²SCAN+rVV10 finite-difference Γ-point phonons with their ground state (34 atoms, 48 k-points, spin-polarised): 29 min on 16 vCPUs (Intel Xeon).", "r²SCAN+rVV10 single point with Berry-phase polarisation, 103 runs (34 atoms, 4×4×4 k-mesh, spin-polarised): 24 s to 2.1 min each on 16 vCPUs (Intel Xeon), summing to 64 min.", "HSE06 single point (34 atoms, 18 k-points, spin-polarised): 77 s on 16 vCPUs (Intel Xeon).", "HSE06 DFPT permittivity and Born charges with their ground state (34 atoms, 18 k-points, further k-points of its own for the field's response, spin-polarised): 6.0 min on 32 vCPUs (Intel Xeon).", "Together these used 28 vCPU-hours."]}}